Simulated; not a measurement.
{"formula": "Ta3NbMo8", "space_group": "Immm", "property": "optical response and colour of a metal", "method": {"name": "r²SCAN", "program": "dft", "known_error": "In our tests on 21 metals, its reflectance near 633 nm missed the measured one by 4 percentage points in the median, but by 19 to 28 in copper, TiN and AuAl₂, and in an earlier test by 38 in VN."}, "notes": ["The spectrum is that of independent particles, without local fields or spin–orbit coupling. The free electrons' damping isn't calculated, but taken as 0.1 eV. The transitions between bands are smeared by 0.1 eV, and their lifetimes, which would smooth peaks and dips, are left out.", "A reflectance is a flat surface's at normal incidence, and the colour is that of its mirror reflection in daylight. They and ε are means over polarisations. The film is free-standing and has that mean ε, and the sunlight is AM1.5G. The sphere is far smaller than the wavelength, and a value for a range is a mean over photon energy. The dip is the lowest clear local minimum from 390 to 750 nm, and its place is only rough.", "The lowest plasmon is taken as the first energy at which ε₁ rises through zero with an ε₂ under 2, or under 5 if that zero is sharp. The strongest peak of energy loss can lie far higher. Over 8 eV ε₁ often grazes zero, so the plasmon can be many eV wide, and another zero could have counted. Its energy hasn't been tested against measurement."], "values": {"unscreened_plasma_energy_of_free_electrons_eV": 6.8, "least_unscreened_plasma_energy_over_polarisations_eV": 6.46, "polarisation_of_plasmon_and_onset": "none, as they are those of the mean ε", "lowest_plasmon_eV": 10.89, "interband_onset_eV": null, "reflectance_percent": {"450 nm": 60, "550 nm": 55, "633 nm": 57, "650 nm": 58}, "permittivity_at_633_nm": {"ε1": -0.08, "ε2": 25}, "dip_in_reflectance": {"wavelength_nm": 530, "reflectance_percent": 54}, "interband_ε2": {"0.5 eV": 45, "0.75 eV": 40, "1 eV": 44, "1.25 eV": 36, "1.5 eV": 31, "2 eV": 24, "3 eV": 24, "5 eV": 20}, "plasmonic_quality_−ε1/ε2_at_633_nm": 0.0, "colour_CIELAB": {"L*": 79, "a*": 3, "b*": -3, "C*": 4}, "sunlight_absorbed_by_an_opaque_piece_percent": 35, "daylight_through_a_10_nm_film_percent": 17, "width_of_hyperbolic_range_eV": 0.0, "absorption_of_a_small_sphere_in_water_um2_per_um3": {"400 to 700 nm": 9.7, "700 to 1350 nm": 4.0}, "mean_interband_ε2_from_800_to_2500_nm": 38}, "structure": {"cell": {"a": 4.516, "b": 9.013, "c": 9.626}, "sites": [["Ta", "2a", 0, 0, 0], ["Ta", "4h", 0, 0.2508, 0.5], ["Nb", "2d", 0.5, 0, 0.5], ["Mo", "4i", 0, 0, 0.3294], ["Mo", "4j", 0.5, 0, 0.1706], ["Mo", "8l", 0, 0.2501, 0.1708]], "relaxed_in": "r²SCAN", "starting_structure": "a guess, made by putting other elements into another crystal's structure, and relaxing or resizing it with learned potentials"}, "ground_state": {"method": "r²SCAN", "program": "dft", "energy_above_hull_meV_per_atom": 1, "magnetic_order": "none"}, "notes_on_the_results": {"notes": ["The free electrons' plasma energy is 6.80 eV (7.0 along a, 6.9 along b and 6.5 along c). The mean ε₁ first rises through zero at 1.96 eV, but with an ε₂ of 25 that is too damped to count as a plasmon. The lowest zero that is sharp, or has little loss, is the plasmon at 10.89 eV.", "The mean ε₂ of the transitions between bands is already over 1 at 0.3 eV, the lowest energy that is looked at, so no onset is given. A clear window, in which it stays under 1 just above the plasmon, is looked for only where the plasmon lies under 5 eV.", "At 633 nm, depending on the polarisation, it reflects 56% along a, 56% along b and 59% along c, a contrast of 3 points.", "The absorption of a small sphere of it in water has no strong, clear peak between 0.5 and 5 eV, but rises to 25 μm² per μm³ by 5 eV. The sphere's plasmon needs ε₁ near −3.5 and a small ε₂.", "From 3.56 eV to 4.37 eV, ε₁ is negative for one polarisation and positive for another, and that is the widest of several such stretches. But to count as hyperbolic it has to be larger in size than ε₂ in both, and no such range is 0.05 eV wide. Within that stretch it comes nearest at 3.69 eV, where ε is −1.1 + 20i along a, −1.1 + 20i along b and 1.1 + 19i along c."]}, "run_times": {"this_property": ["r²SCAN single point with independent-particle optics (12 atoms, 320 k-points, 80-point k-mesh for the optics, 203 bands, k·p interpolation between the k-points): 3.5 min on 4 vCPUs (AMD EPYC)."]}}